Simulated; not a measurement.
{"material": "amorphous SiO₂/largely crystalline HfO₂ with an oxide layer of 50% Lu and 50% Pm", "family": "dipole layers between amorphous silica and largely crystalline hafnia", "design": {"dopant": "Lu", "codopant": "Pm", "share": 50}, "added_cations_1e14_per_cm2": {"Lu": 3.63, "Pm": 3.63}, "method": "Learned potentials made this structure. NEP89 quenched the two films, and PET-MAD relaxed them, and then, with every mass set to 25 u, melted the middle of the stack at 5000 K, held it at 3200 K for 4.5 ps, cooled it to 1400 K in 9 ps and then to 100 K, and relaxed it. r²SCAN in our DFT code at 500 eV (PAW, Γ point, dipole correction) then relaxed it for up to 12 steps, towards 0.12 eV/Å. Atoms tagged 0 stayed where the potentials put them, and those tagged 2 moved as one body. The undoped stacks' and crystalline oxides' values were calculated beforehand in our DFT code, with the same PAW files. A threshold shift is the vacuum step of a blank, which is the same stack with a layer of HfO₂, less this stack's. The learned potential is poor for open 4f shells, so it melted La in place of Pm, and only the DFT relaxation tells the two apart. There Pm is trivalent, with its 4f electrons held in the core, so their levels are left out of the gap.", "check_against_measurements": "This method missed its check: for six elements, differences between mean shifts were 0.32 V off, where 0.25 was allowed and predicting no change gives 0.44. That supports a large change's direction, and not its size. The other quantities are unchecked. No measured shift was compared for Lu. No measured shift was compared for Pm.", "limits": "There is no silicon channel, gate metal or fixed charge, and the layer was put at the interface by hand. The potentials have no explicit long-range electrostatics. PET-MAD's energies favour large dipoles more than r²SCAN's do, so it probably exaggerates differences between layers. The slab's free faces can set its gap. The melt's height is fixed by an assumed volume for each oxide, which the added thickness mostly repeats.", "note": "This is one small glass. Its step scatters from glass to glass by 0.6 to 1.2 V, depending on the layer, so only the mean of many is a prediction. A state's shares are as our DFT code divides it among the atoms, and another division would give other shares.", "caution": "Some of these results are doubtful; see the notes after them.", "zero_of_the_shifts": "The blank only adds HfO₂ to HfO₂, which should shift nothing, yet its vacuum step lies 0.26 ± 0.05 V from that of the stack with no layer, for an unknown cause. So the zero of these shifts is unsure by about that much, and those from the blank were mostly more negative than the measured ones.", "threshold_shift_of_all_cells_V": {"mean": -0.48, "standard_error": 0.073, "cells": 127, "mean_from_the_stack_with_no_layer": -0.215}, "r2SCAN": {"vacuum_step_hafnia_less_silica_eV": -1.056, "slab_gap_eV": 3.886, "highest_filled_state_shares": {"O": 0.94, "Si": 0.0, "Hf": 0.04, "Pm": 0.01, "Lu": 0.01}, "lowest_empty_state_shares": {"O": 0.42, "Si": 0.0, "Hf": 0.57, "Pm": 0.0, "Lu": 0.01}, "threshold_shift_V": -0.773, "largest_force_left_eV_per_angstrom": 1.624, "dopants": {"Lu": {"effective_coordination_number": 5.01, "oxygen_bond_angstrom": 2.199, "share_of_its_oxygens_on_Si": 0.67, "share_of_its_oxygens_on_Hf": 0.57}, "Pm": {"effective_coordination_number": 4.84, "oxygen_bond_angstrom": 2.332, "share_of_its_oxygens_on_Si": 0.55, "share_of_its_oxygens_on_Hf": 0.45}}, "Si_O_Si_bridges": 36, "oxygens_on_one_Si": 24, "O_O_bonds": 0}, "structure_from_the_learned_potentials": {"cell_angstrom": [10.5, 10.5, 29.0], "elements": "O O Si O O Si O O O O Si Si O Si O O Si Si Si O Si O O O Si Si O O O O Si Si O O O O Si O O O O O Si O Si Si O Si O O O O Si O O O O O O O O Si O Si Si Si O O Si O O O O O Hf O O O O O O Hf Hf Hf Hf O Hf Hf O O O O O O O Hf O Hf O O O O O O Hf O Hf Hf O O Hf O Hf O O O O O Hf Hf Hf O O Hf O O O Hf O O O Hf Hf O O Hf O O O O Hf Hf O O O O Pm O Pm Lu Lu Pm O O Pm O O O O O Lu Lu O O", "tags": "10011100110111100111001010010100011010000001010000110001011001111111010121122121211112211111222221211221122211222122111111112222111221221211222211111111111111111111", "positions_angstrom": [[8.675, 7.604, 17.528], [4.109, 6.675, 7.233], [1.584, 4.051, 7.756], [4.727, 8.705, 14.546], [7.618, 6.011, 10.523], [10.283, 7.218, 17.502], [2.352, 7.379, 5.479], [8.678, 5.124, 7.373], [4.577, 0.021, 10.123], [9.558, 1.237, 10.018], [1.629, 8.667, 6.2], [9.07, 5.948, 13.422], [3.436, 3.548, 15.999], [1.519, 9.064, 9.348], [8.878, 4.561, 12.524], [1.655, 8.47, 7.826], [7.398, 9.168, 8.289], [0.623, 9.517, 15.915], [6.821, 6.814, 11.723], [1.778, 4.293, 9.379], [3.836, 0.393, 6.058], [2.869, 3.189, 7.288], [8.395, 2.077, 12.687], [0.127, 3.354, 7.592], [5.177, 4.286, 11.885], [7.943, 5.652, 6.009], [7.91, 9.407, 5.189], [2.267, 8.251, 10.518], [6.96, 10.434, 7.369], [0.232, 10.369, 17.232], [5.672, 6.67, 7.652], [6.789, 10.482, 5.748], [5.194, 10.15, 5.508], [2.022, 0.103, 9.256], [5.3, 0.494, 19.133], [5.534, 3.272, 6.414], [5.543, 10.132, 14.506], [0.074, 8.82, 5.712], [6.182, 8.06, 8.348], [6.534, 6.389, 6.321], [7.602, 4.289, 5.137], [2.514, 9.981, 5.806], [3.943, 3.288, 6.058], [2.224, 9.498, 15.626], [9.007, 8.393, 5.915], [4.381, 4.8, 16.496], [3.984, 0.674, 7.663], [2.973, 6.073, 6.227], [8.116, 2.613, 7.039], [3.692, 1.853, 5.304], [0.146, 7.88, 18.949], [3.319, 2.25, 9.808], [9.042, 3.619, 7.887], [3.614, 4.779, 5.404], [7.008, 1.477, 5.104], [6.113, 3.798, 10.629], [8.846, 6.849, 5.362], [5.692, 3.473, 13.19], [10.478, 9.177, 9.933], [8.65, 8.45, 7.513], [5.913, 5.393, 8.621], [3.515, 0.749, 9.211], [6.287, 8.18, 11.237], [9.261, 10.214, 10.385], [2.465, 3.378, 10.557], [6.998, 4.784, 9.7], [10.454, 6.679, 13.307], [8.392, 3.802, 9.41], [7.038, 2.917, 5.873], [7.899, 9.681, 9.702], [1.665, 5.462, 6.978], [6.209, 10.378, 13.072], [0.486, 5.98, 23.89], [2.42, 10.271, 12.691], [3.033, 4.574, 19.736], [8.127, 7.721, 21.881], [5.406, 0.726, 22.076], [9.981, 2.435, 20.15], [8.171, 2.469, 23.836], [6.747, 6.566, 18.814], [0.481, 2.48, 23.895], [3.613, 8.146, 16.175], [5.13, 7.859, 19.119], [7.618, 3.505, 13.819], [8.408, 7.71, 19.639], [0.479, 9.482, 23.896], [6.879, 4.22, 23.463], [1.968, 7.929, 19.89], [9.216, 9.656, 20.208], [4.362, 6.112, 20.267], [3.707, 6.197, 15.984], [9.24, 5.893, 20.178], [8.127, 4.218, 21.878], [8.171, 9.466, 23.842], [5.406, 4.225, 22.073], [1.629, 7.731, 23.467], [0.156, 0.728, 22.079], [3.387, 0.684, 19.714], [2.876, 7.737, 21.88], [3.869, 2.636, 20.234], [6.766, 10.345, 15.58], [8.126, 0.717, 21.883], [5.406, 7.728, 22.075], [10.36, 2.414, 17.658], [10.33, 0.586, 19.07], [0.154, 7.73, 22.08], [4.291, 2.476, 22.362], [6.877, 7.721, 23.466], [8.313, 0.677, 18.375], [4.324, 4.69, 18.145], [1.627, 0.73, 23.47], [8.176, 5.965, 23.836], [9.542, 2.475, 22.365], [6.374, 2.464, 17.507], [5.73, 2.474, 23.89], [2.922, 9.482, 23.841], [3.058, 1.17, 17.769], [1.682, 3.765, 18.53], [10.268, 4.303, 19.125], [7.146, 0.466, 20.004], [8.294, 2.293, 17.177], [3.926, 9.207, 20.27], [1.32, 1.967, 15.088], [1.876, 2.497, 16.845], [2.877, 4.228, 21.877], [2.927, 5.98, 23.831], [2.924, 2.483, 23.839], [9.544, 5.974, 22.364], [1.54, 10.143, 19.706], [0.509, 7.881, 16.254], [8.366, 4.116, 18.131], [9.54, 9.477, 22.368], [6.876, 0.72, 23.468], [6.711, 8.898, 19.861], [5.733, 5.974, 23.887], [4.294, 5.977, 22.359], [1.532, 5.886, 20.007], [0.156, 4.225, 22.079], [5.088, 8.83, 17.339], [6.849, 2.318, 20.416], [1.632, 4.228, 23.465], [4.29, 9.478, 22.366], [5.729, 9.473, 23.894], [2.877, 0.734, 21.884], [7.832, 6.934, 12.987], [5.967, 4.885, 16.109], [2.848, 1.762, 13.54], [10.18, 9.813, 14.627], [4.317, 9.042, 11.708], [5.244, 0.795, 17.018], [8.287, 0.23, 13.83], [0.7, 8.76, 12.538], [1.296, 2.892, 11.561], [9.226, 9.96, 12.001], [6.349, 4.17, 19.576], [3.05, 7.702, 18.294], [3.591, 4.062, 11.581], [5.509, 5.861, 12.118], [8.198, 2.219, 15.211], [10.316, 5.612, 17.466], [7.759, 5.749, 16.82], [9.675, 2.891, 11.226], [8.515, 5.24, 14.837], [4.474, 0.791, 14.974]]}, "structure_after_r2SCAN": {"cell_angstrom": [10.5, 10.5, 29.0], "elements": "O O Si O O Si O O O O Si Si O Si O O Si Si Si O Si O O O Si Si O O O O Si Si O O O O Si O O O O O Si O Si Si O Si O O O O Si O O O O O O O O Si O Si Si Si O O Si O O O O O Hf O O O O O O Hf Hf Hf Hf O Hf Hf O O O O O O O Hf O Hf O O O O O O Hf O Hf Hf O O Hf O Hf O O O O O Hf Hf Hf O O Hf O O O Hf O O O Hf Hf O O Hf O O O O Hf Hf O O O O Pm O Pm Lu Lu Pm O O Pm O O O O O Lu Lu O O", "tags": "10011100110111100111001010010100011010000001010000110001011001111111010121122121211112211111222221211221122211222122111111112222111221221211222211111111111111111111", "positions_angstrom": [[8.206, 7.218, 17.398], [4.109, 6.675, 7.233], [1.584, 4.051, 7.756], [4.596, 8.318, 14.497], [7.527, 5.89, 10.591], [9.811, 6.847, 17.326], [2.352, 7.379, 5.479], [8.678, 5.124, 7.373], [4.55, -0.107, 10.13], [9.553, 1.248, 9.958], [1.629, 8.667, 6.2], [9.021, 5.853, 13.44], [3.266, 2.801, 15.9], [1.509, 9.041, 9.355], [8.842, 4.478, 12.534], [1.655, 8.47, 7.826], [7.398, 9.168, 8.289], [0.36, 9.181, 15.754], [6.736, 6.438, 11.925], [1.768, 4.248, 9.38], [3.836, 0.393, 6.058], [2.869, 3.189, 7.288], [8.227, 2.034, 12.55], [0.127, 3.354, 7.592], [5.164, 3.845, 11.824], [7.943, 5.652, 6.009], [7.91, 9.407, 5.189], [2.2, 8.195, 10.537], [6.96, 10.434, 7.369], [0.158, 10.264, 16.986], [5.672, 6.67, 7.652], [6.789, 10.482, 5.748], [5.194, 10.15, 5.508], [2.038, 0.072, 9.282], [4.862, -0.044, 18.779], [5.534, 3.272, 6.414], [5.384, 9.772, 14.517], [0.074, 8.82, 5.712], [6.182, 8.06, 8.348], [6.534, 6.389, 6.321], [7.602, 4.289, 5.137], [2.514, 9.981, 5.806], [3.943, 3.288, 6.058], [1.944, 8.907, 15.455], [9.007, 8.393, 5.915], [4.09, 4.203, 16.281], [3.984, 0.674, 7.663], [2.973, 6.073, 6.227], [8.116, 2.613, 7.039], [3.692, 1.853, 5.304], [-0.26, 7.433, 18.774], [3.375, 2.203, 9.853], [9.042, 3.619, 7.887], [3.614, 4.779, 5.404], [7.008, 1.477, 5.104], [6.039, 3.64, 10.462], [8.846, 6.849, 5.362], [5.385, 2.68, 12.918], [10.449, 9.167, 9.887], [8.65, 8.45, 7.513], [5.913, 5.393, 8.621], [3.539, 0.701, 9.221], [5.515, 7.347, 11.472], [9.256, 10.232, 10.324], [2.492, 3.36, 10.544], [6.962, 4.713, 9.672], [10.436, 6.551, 13.354], [8.391, 3.79, 9.402], [7.038, 2.917, 5.873], [7.856, 9.64, 9.737], [1.665, 5.462, 6.978], [6.196, 9.923, 13.126], [0.061, 5.451, 23.68], [2.227, 10.09, 12.658], [2.655, 4.027, 19.468], [7.702, 7.192, 21.671], [4.981, 0.197, 21.866], [9.703, 1.942, 19.928], [7.746, 1.94, 23.625], [6.377, 6.026, 18.726], [0.056, 1.951, 23.685], [3.364, 7.543, 15.965], [4.745, 7.319, 18.95], [7.3, 3.44, 13.639], [7.978, 7.218, 19.498], [0.054, 8.954, 23.686], [6.454, 3.692, 23.252], [1.568, 7.4, 19.673], [8.81, 9.171, 20.001], [3.947, 5.553, 20.065], [3.35, 5.575, 15.734], [8.857, 5.402, 19.991], [7.702, 3.69, 21.667], [7.746, 8.937, 23.631], [4.981, 3.697, 21.862], [1.204, 7.202, 23.257], [-0.269, 0.199, 21.869], [2.975, 0.138, 19.508], [2.451, 7.208, 21.67], [3.44, 2.108, 20.008], [6.374, 10.264, 15.734], [7.701, 0.189, 21.673], [4.981, 7.2, 21.864], [9.85, 2.114, 17.423], [9.923, 0.127, 18.948], [-0.271, 7.202, 21.87], [3.866, 1.947, 22.152], [6.452, 7.192, 23.255], [7.963, 0.252, 18.204], [4.052, 4.204, 17.942], [1.202, 0.202, 23.26], [7.751, 5.436, 23.626], [9.117, 1.946, 22.154], [5.954, 2.21, 17.528], [5.305, 1.945, 23.68], [2.497, 8.953, 23.63], [2.55, 0.698, 17.628], [1.333, 3.346, 18.144], [9.919, 3.891, 18.852], [6.684, -0.03, 19.742], [7.805, 1.87, 16.991], [3.523, 8.682, 20.064], [0.935, 1.745, 14.738], [1.264, 1.883, 16.637], [2.452, 3.7, 21.666], [2.502, 5.452, 23.621], [2.499, 1.955, 23.628], [9.119, 5.446, 22.153], [1.127, 9.611, 19.53], [-0.053, 7.636, 16.117], [7.939, 3.675, 18.028], [9.115, 8.949, 22.157], [6.45, 0.192, 23.257], [6.286, 8.399, 19.731], [5.308, 5.445, 23.676], [3.869, 5.448, 22.148], [1.118, 5.322, 19.758], [-0.269, 3.696, 21.868], [4.825, 8.077, 17.152], [6.374, 1.771, 20.289], [1.206, 3.699, 23.255], [3.864, 8.949, 22.155], [5.304, 8.945, 23.683], [2.452, 0.206, 21.673], [7.902, 6.971, 12.918], [5.661, 4.37, 15.792], [2.675, 1.609, 13.449], [9.96, 9.6, 14.474], [4.114, 9.025, 11.753], [4.608, 0.845, 16.764], [8.131, 0.175, 13.662], [0.521, 8.632, 12.467], [1.371, 2.823, 11.579], [9.217, 9.983, 11.934], [5.98, 3.674, 19.44], [2.651, 7.166, 18.087], [3.62, 4.191, 11.457], [6.135, 4.991, 12.642], [7.821, 2.108, 15.042], [9.847, 5.238, 17.252], [7.368, 5.324, 16.7], [9.673, 2.878, 11.269], [8.241, 5.155, 14.749], [4.174, 0.379, 14.658]]}, "notes_on_the_results": {"known_limit": "Where our DFT code holds a lanthanide's 4f shell in the core, it uses pslibrary's PAW files with an added f projector. That projector was set by agreement with VASP, so a repeat in VASP isn't wholly independent. "}, "run_times": ["melt and quench of 2 cells with the learned potential PET-MAD, 64 runs (164 atoms): 2,799 to 5,466 s each on 4 vCPUs (AMD EPYC, Intel Xeon).", "r²SCAN relaxation in our DFT code, 128 runs (164 atoms): 192 to 1,588 s each on 16 vCPUs (AMD EPYC, Intel Xeon).", "HSE06 single point in our DFT code, 4 runs (164 atoms): 889 to 1,066 s each on 16 vCPUs (Intel Xeon)."]}